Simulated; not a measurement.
{"formula": "LaZn3P3", "space_group": "P6_3/mmc", "property": "orbital make-up of the electronic states", "method": {"name": "r²SCAN, with Löwdin's projections of the states", "program": "our DFT code", "known_error": "In our tests on 61 crystals, our DFT code and VASP agreed within 0.05 eV on a centre and 1 point on a share nine times in ten, but another choice of orbitals often changes a share by 10 to 60% of itself, and typically moves a centre by 0.1 eV, or by 0.3 for an early metal's d and 0.7 for a metal's p."}, "notes": ["Our DFT code projects the states on free atoms' orbitals, made orthogonal by Löwdin's method, and our own script averages over energy, so counts and shares are approximate.", "A shell's centre is the mean energy of the middle 80% of its filled states, over all its element's atoms, and its marks are the means around their 10% and 90% points. Its count includes its share of the bonds, so a formally empty shell has one too.", "In our tests against measurement (in arXiv:1505.05245 and arXiv:2007.11150), r²SCAN put the d states of Zn and Cd 1.6 to 3.2 eV too high.", "The shares of the highest filled and the lowest empty state are means over any states that are degenerate with them. Those within 0.3 eV can differ, since a flatter band nearby can outweigh that state.", "The rest of the states lies in shells that aren't named, such as most elements' outer s, or in no orbital, as between the atoms. Most metals' empty p shells aren't projected on, so their neighbours' counts and shares take in part of that weight.", "The d shell of La is wide enough to take in part of the neighbours' states, so its weight in the filled states can be too high.", "The f shell of La is empty in the free atom, so its count is mixed in from other states, and its weight in the filled states depends much on the projection."], "caution": "The crystal's structure or ground state is in some doubt; see the notes after the results.", "values": {"filled_shells": {"La 5d": {"electrons_per_atom": 2.1, "centre_eV": null, "lower_mark_eV": null, "upper_mark_eV": -1.6}, "La 4f": {"electrons_per_atom": 0.2, "centre_eV": -2.0, "lower_mark_eV": -5.7, "upper_mark_eV": -0.8}, "Zn 3d": {"electrons_per_atom": 10.0, "centre_eV": -7.28, "lower_mark_eV": -7.6, "upper_mark_eV": -6.7}, "P 3p": {"electrons_per_atom": 4.4, "centre_eV": -2.84, "lower_mark_eV": -5.9, "upper_mark_eV": -1.1}}, "shares_within_0.3_eV_of_the_valence_band_top_percent": {"P 3p": 82, "Zn 3d": 7, "La 4f": 2, "La 5d": 2, "the rest": 7}, "shares_within_0.3_eV_of_the_conduction_band_bottom_percent": {"La 5d": 63, "P 3p": 20, "La 4f": 2, "Zn 3d": 2, "the rest": 13}, "shares_of_the_highest_filled_state_percent": {"P 3p": 84, "Zn 3d": 7, "La 4f": 4, "the rest": 5}, "shares_of_the_lowest_empty_state_percent": {"La 5d": 67, "P 3p": 17, "Zn 3d": 2, "the rest": 14}}, "structure": {"cell": {"a": 4.048, "c": 20.195}, "sites": [["La", "2a", 0, 0, 0], ["Zn", "2c", "1/3", "2/3", 0.25], ["Zn", "4f", "1/3", "2/3", 0.6314], ["P", "2d", "1/3", "2/3", 0.75], ["P", "4f", "1/3", "2/3", 0.09]], "relaxed_in": "r²SCAN", "starting_structure": "a calculated one from the Materials Project"}, "ground_state": {"method": "r²SCAN", "program": "our DFT code", "energy_above_hull_meV_per_atom": 7, "magnetic_order": "none"}, "notes_on_the_results": {"notes": ["Part of La 5d lies far down, among the s bands, which pull its lower mark down to −10.1 eV, and can pull its centre too, which comes out at −3.77 eV, so neither is given as a value.", "Energies are from the valence-band top, and states are counted down to −12 eV, or −17 for La 5d, Zn 3d and P 3p. A shell may have gaps between its marks, so its centre is a mean and needn't be a level. Weight in a distant band can pull a mark far out, and the centre too.", "The remaining notes are on the crystal's structure and ground state.", "The crystal lies 7 meV per atom above another structure of this formula, one built by analogy with a form of LaZn₃As₃, in space group Pnma.", "In r²SCAN, a gap as narrow as this crystal's is often half the real one, or less."]}, "run_times": {"this_property": ["Our DFT code, r²SCAN single point with density of states (14 atoms, 192 k-points, 768-point k-mesh for the density of states): 14 s on 16 vCPUs (AMD EPYC)."]}}